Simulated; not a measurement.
{"formula": "C12H10O2PbS2", "space_group": "P2_1/c", "property": "one free layer's structure and bands, and the energy to peel it off the crystal", "method": {"name": "r²SCAN+rVV10, with HSE06 for the gap that is marked so", "program": "dft", "known_error": "In our tests its exfoliation energies lay within the wide scatter of measurements for three crystals and 35% under the one measurement for a fourth, the gaps of 11 monolayers were on average a fifth narrower than tunnelling spectra give on a substrate (which itself narrows them), and the ionisation energies of three dichalcogenides were within 0.15 eV of the usual values on a substrate, so that with the narrow gaps their affinities came out 0.4 to 0.6 eV too large, while wide-gap BN's ionisation energy was 1.5 eV too small. Those tests were all without HSE06."}, "notes": ["The layers touch through hydrogen atoms and may be held by hydrogen bonds, which hold none of the crystals in our tests.", "X lies along the layer's a, and Y along its b.", "The layer's other figures leave out spin–orbit coupling.", "The shortest contact between the crystal's layers is H–O.", "The layer was relaxed with about 14 Å of vacuum between its images, keeping its symmetry, and wasn't tested for distortions or unstable vibrations. Its cell is converged to about 0.3% by its stress, with any steps made between relaxations in fixed cells.", "The space group and the ground state are the bulk crystal's, as are the sizes of the errors in the later notes, though their warnings about the method hold for the layer too.", "The remaining notes are on the crystal's structure and ground state.", "Without spin–orbit coupling, the gap in r²SCAN+rVV10 of a compound of Pb, Bi or Po can be far wider than the real one, as it is in PbTe and Bi₂Te₃.", "With spin–orbit coupling a gap in r²SCAN+rVV10 is usually too narrow, so it needn't be nearer the real one than the gap without."], "caution": "Some of these results are doubtful; see the notes after them.", "structure": {"free_layer": {"layer_group_in_its_standard_setting": "p2_1/b11", "cell": {"a": 5.172, "b": 7.482, "gamma": 90.0}, "columns": ["element", "x", "y", "height_Å"], "atoms": [["Pb", 0.0005, 0.0, 0.0], ["Pb", 0.5005, 0.5, 0.0], ["H", 0.6655, 0.3915, -7.231], ["H", 0.8354, 0.8915, -7.231], ["H", 0.1615, 0.1334, -5.867], ["H", 0.3394, 0.6334, -5.867], ["H", 0.6309, 0.9178, -5.227], ["H", 0.87, 0.4178, -5.227], ["H", 0.1478, 0.0536, -3.476], ["H", 0.3531, 0.5536, -3.476], ["H", 0.6427, 0.8385, -2.848], ["H", 0.8582, 0.3385, -2.848], ["H", 0.1427, 0.6615, 2.848], ["H", 0.3582, 0.1615, 2.848], ["H", 0.6478, 0.4464, 3.476], ["H", 0.8531, 0.9464, 3.476], ["H", 0.1309, 0.5822, 5.227], ["H", 0.37, 0.0822, 5.227], ["H", 0.6615, 0.3666, 5.867], ["H", 0.8394, 0.8666, 5.867], ["H", 0.1655, 0.1085, 7.231], ["H", 0.3354, 0.6085, 7.231], ["C", 0.5157, 0.2805, -5.698], ["C", 0.9853, 0.7805, -5.698], ["C", 0.1886, 0.6788, -5.197], ["C", 0.3124, 0.1788, -5.197], ["C", 0.711, 0.3381, -4.846], ["C", 0.7899, 0.8381, -4.846], ["C", 0.1952, 0.6348, -3.849], ["C", 0.3057, 0.1348, -3.849], ["C", 0.7038, 0.2936, -3.5], ["C", 0.7971, 0.7936, -3.5], ["C", 0.0002, 0.6921, -2.98], ["C", 0.5007, 0.1921, -2.98], ["C", 0.0007, 0.3079, 2.98], ["C", 0.5002, 0.8079, 2.98], ["C", 0.2038, 0.2064, 3.5], ["C", 0.2971, 0.7064, 3.5], ["C", 0.6952, 0.8652, 3.849], ["C", 0.8057, 0.3652, 3.849], ["C", 0.211, 0.1619, 4.846], ["C", 0.2899, 0.6619, 4.846], ["C", 0.6886, 0.8212, 5.197], ["C", 0.8124, 0.3212, 5.197], ["C", 0.0157, 0.2195, 5.698], ["C", 0.4853, 0.7195, 5.698], ["O", 0.5153, 0.3199, -7.034], ["O", 0.9856, 0.8199, -7.034], ["O", 0.0153, 0.1801, 7.034], ["O", 0.4856, 0.6801, 7.034], ["S", 0.0046, 0.6346, -1.264], ["S", 0.4964, 0.1346, -1.264], ["S", 0.5046, 0.8654, 1.264], ["S", 0.9964, 0.3654, 1.264]], "relaxed_in": "r²SCAN+rVV10"}, "bulk_crystal": {"cell": {"a": 14.987, "b": 5.11, "c": 7.554, "beta": 97.71}, "sites": [["Pb", "2a", 0, 0, 0], ["H", "4e", 0.1932, 0.1408, 0.7084], ["H", "4e", 0.2325, 0.6422, 0.5048], ["H", "4e", 0.3529, 0.1419, 0.6652], ["H", "4e", 0.3927, 0.6445, 0.4637], ["H", "4e", 0.491, 0.335, 0.7531], ["C", "4e", 0.2007, -0.0009, 0.3576], ["C", "4e", 0.2364, 0.2985, 0.7645], ["C", "4e", 0.2581, 0.7008, 0.9295], ["C", "4e", 0.3267, 0.2975, 0.741], ["C", "4e", 0.3485, 0.7001, 0.9072], ["C", "4e", 0.3828, 0.0013, 0.3126], ["O", "4e", 0.4719, -0.0083, 0.2892], ["S", "4e", 0.0853, 0.502, 0.8846]], "relaxed_in": "r²SCAN+rVV10", "starting_structure": "a measured one from the Crystallography Open Database"}}, "values": {"exfoliation_energy_meV_per_Å2": 38.7, "exfoliation_energy_meV_per_atom": 28, "layer_band_gap_eV": 1.35, "layer_gap_is_direct": false, "layer_least_direct_gap_eV": 1.6, "layer_valence_top_at": "X", "layer_conduction_bottom_at": "Γ", "layer_band_gap_hse06_eV": 1.86, "layer_band_gap_with_spin_orbit_eV": 1.1, "layer_ionisation_energy_eV": 4.59, "layer_electron_affinity_eV": 3.23, "layer_magnetic_order": "none", "layer_thickness_between_outermost_nuclei_Å": 14.46, "layer_strain_when_freed_percent": {"least": -0.9, "greatest": 1.2}, "layer_spacing_in_the_crystal_Å": 14.85, "shortest_contact_between_layers_Å": 1.8}, "ground_state": {"method": "r²SCAN+rVV10", "program": "dft", "energy_above_hull_meV_per_atom": 184, "magnetic_order": "none"}, "notes_on_the_results": {"notes": ["Where the edges lie is less sure than the gap, since other valleys may come close.", "In HSE06, by the DFT code, at the same positions and without spin–orbit coupling, the layer's gap is 1.86 eV, indirect by 0.28 eV. The crystal's gap in HSE06 is 1.88 eV.", "In the DFT code's r²SCAN+rVV10, the layer's gap is 1.10 eV with spin–orbit coupling and 1.35 eV without.", "The remaining notes are on the crystal's structure and ground state.", "The crystal's relaxation moved far from the starting structure."]}, "run_times": {"this_property": ["r²SCAN+rVV10 single point, 15 runs (54 atoms): from 10 s to 18 s (both of those: 30 k-points) on 16 vCPUs, summing to 3.2 min.", "r²SCAN+rVV10 relaxation in a fixed cell, 7 runs (54 atoms): from 16 s (15 k-points, cell with vacuum, 5 steps) to 58 s (15 k-points, cell with vacuum, 13 steps) on 16 vCPUs (AMD EPYC), summing to 3.7 min.", "r²SCAN+rVV10 single point with band energies, 4 runs (54 atoms, 15 k-points, cell with vacuum): from 18 s (bands at 20 k-points) to 40 s (bands at 33 k-points) on 16 vCPUs (AMD EPYC), summing to 1.8 min.", "HSE06 single point (54 atoms, 8 k-points, cell with vacuum): 29 s on 32 vCPUs (AMD EPYC).", "HSE06 single point with band energies (54 atoms, 32 k-points, bands at 2 k-points): 55 s on 32 vCPUs (AMD EPYC).", "r²SCAN+rVV10+SOC single point with band energies, 2 runs (54 atoms, 12 k-points, cell with vacuum): 74 s (bands at 13 k-points) and 97 s (with a search for the band edges over many further k-points) on 16 vCPUs (AMD EPYC).", "Together these used 3.8 vCPU-hours."]}}